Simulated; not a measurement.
{"formula": "Y8Cu2S", "space_group": "C2/m", "property": "relaxed structure and formation energy", "method": {"name": "r²SCAN", "program": "dft", "known_error": "On alloys and other crystals with few anions or none in our tests, it missed measured formation enthalpies by 0.05 eV per atom and volumes by 1.5% on average. Its competing phases and elements may have used any of our builds. Put on one zero, their energies agreed within 0.13 meV per atom in nine of ten, but about one magnetic run in fifty ended in another state."}, "notes": ["A learned potential took the relaxation's first steps, and DFT finished it. No distortion of lower symmetry was looked for, except any that an order of spins or orbitals brings, so the crystal may be unstable against one.", "The hull is built from a list of measured and predicted phases of these elements, in the same method. Most of those were relaxed by a learned potential and then loosely by DFT, which in a few left the potential's cell as it was.", "In our tests the cohesive energies of 22 transition metals missed by 0.4 eV per atom on average, and a compound carries its elements' errors in proportion.", "The states at the Fermi level are averaged over about 0.1 eV.", "A label such as Y1 counts that element's sites, in the structure's order.", "The formation energy is relative to hcp Y (ferromagnetic in r²SCAN, unlike the real metal; the moments lower that metal by about 40 meV per Y atom), fcc Cu and orthorhombic S₈.", "Our list of phases has no other structure of this formula, so none was compared.", "r²SCAN can give a metal moments that are too large, or that the real one lacks, and can choose the wrong order."], "caution": "Some of these results are doubtful; see the notes after them.", "values": {"formation_energy_eV_per_atom": -0.464, "energy_above_hull_meV_per_atom": 44, "cohesive_energy_eV_per_atom": 4.44, "band_gap_eV": 0.0, "states_at_fermi_level_per_eV_per_atom": 0.74, "unenhanced_sommerfeld_coefficient_mJ_per_K2_per_mol_of_atoms": 1.75, "density_g_per_cm3": 4.78, "volume_Å3_per_atom": 27.49, "magnetic_order": "antiferromagnetic", "kind_of_order_is_decided_in_this_method": false, "net_moment_μB_per_formula_unit": 0.0, "dimensions_of_bonding": 3, "is_polar": false, "nearest_neighbours_Å": {"Y–S": 2.71, "Y–Cu": 2.85}, "neighbours": {"Y1": "2 Cu at 2.88 Å (81° apart) and 10 Y at 3.45 to 3.74 Å", "Y2": "1 S at 2.80 Å, 2 Cu at 2.85 Å and 11 Y at 3.70 to 3.91 Å [1 more Cu at 3.71 Å]", "Y3": "2 Cu at 2.88 Å (81° apart) and 11 Y at 3.45 to 3.84 Å", "Y4": "2 S at 2.71 Å (87° apart), 1 Cu at 3.45 Å and 7 Y at 3.58 to 3.74 Å", "Cu": "7 Y (2 at 2.85, 4 at 2.88 and 1 at 3.45 Å)", "S": "6 Y (4 at 2.71 and 2 at 2.80 Å) [SY₆ octahedron]"}, "shortest_distances_of_other_pairs_Å": {"Cu–Cu": 3.74}, "lowest_mixture_of_other_formulas": [{"formula": "Y", "share_of_atoms": 0.455}, {"formula": "Y2CuS", "space_group": "Cmcm", "share_of_atoms": 0.364, "formation_energy_eV_per_atom": -1.278, "structure_is_from": "Alexandria"}, {"formula": "YCu", "space_group": "Pnma", "share_of_atoms": 0.182, "formation_energy_eV_per_atom": -0.242, "structure_is_from": "the Materials Project"}], "energy_above_that_mixture_meV_per_atom": 44}, "structure": {"cell": {"a": 18.03, "b": 3.738, "c": 9.019, "beta": 95.76}, "sites": [["Y", "4i", 0.0954, 0, 0.5497], ["Y", "4i", 0.1544, 0, 0.9858], ["Y", "4i", 0.2828, 0, 0.6705], ["Y", "4i", 0.4829, 0, 0.781], ["Cu", "4i", 0.3276, 0, 0.2464], ["S", "2a", 0, 0, 0]], "relaxed_in": "r²SCAN", "before_relaxation": {"source": "a calculated one from the Alexandria database", "space_group": "C2/m", "cell": {"a": 17.762, "b": 3.769, "c": 9.031, "beta": 95.06}, "sites": [["Y", "4i", 0.0949, 0, 0.5425], ["Y", "4i", 0.1555, 0, 0.9913], ["Y", "4i", 0.2813, 0, 0.6742], ["Y", "4i", 0.4856, 0, 0.7833], ["Cu", "4i", 0.3296, 0, 0.2468], ["S", "2a", 0, 0, 0]]}}, "notes_on_the_results": {"notes": ["The relaxed crystal is itself among the listed phases, one from Alexandria.", "The magnetic order is undecided, since the lowest states are too close to rank with confidence."]}, "run_times": {"relaxation_and_ground_state": ["The learned potential PET-MAD, first guess at the structure, which DFT may not use (11 atoms): 11 s on 4 vCPUs (AMD EPYC).", "r²SCAN single point, 2 runs (11 atoms): 20 s (150 k-points, light settings) and 31 s (36 k-points, spin-polarised) on 4 vCPUs (AMD EPYC).", "r²SCAN single point, 16 runs (spin-polarised): from 18 s (11 atoms, 150 k-points, light settings) to 2.2 min (22 atoms, 96 k-points, light settings) on 16 vCPUs (AMD EPYC), summing to 15 min.", "r²SCAN relaxation, 4 runs (spin-polarised): from 54 s (11 atoms, 150 k-points, 7 steps) to 94 s (22 atoms, 80 k-points, 6 steps) on 16 vCPUs (AMD EPYC), summing to 4.7 min.", "r²SCAN single point with band energies (22 atoms, 160 k-points, bands at 131 k-points, spin-polarised): 2.8 min on 16 vCPUs (AMD EPYC).", "Together these used 6.1 vCPU-hours."]}}